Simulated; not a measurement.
{"material": "Nb(110) on ZrO₂(−111) (baddeleyite structure)", "family": "metal films on oxides and halides", "design": {"metal": "Nb(110)", "substrate": "ZrO2(-111)"}, "interface": "Nb(110) on ZrO₂(−111) (baddeleyite structure)", "metal_structure": "bcc", "model": "A clean film on a clean face, at 0 K. It is strained to a common cell with at least six of its atoms to a layer, and never to a smaller one or a multiple of that, even where the two lattices match, so it usually meets the face at many different sites. The work of adhesion is the work to part them, or twice the metal's surface energy if that is less. The contact angle follows from it by the Young–Dupré equation.", "method": "r²SCAN+rVV10 with PAW at 450 eV, in the DFT code. The learned potential PET-MAD searched for the face's reconstruction and the film's placing, and DFT relaxed the lowest that it found, with the ceramic's lower half held and the film's outer layers rigid. There is no dipole correction. Each material's crystal and surface energy, and an insulator's band edges, were calculated once beforehand, and aren't among this design's timed runs.", "check_against_measurements": {"summary": "The work of adhesion was compared with published wetting, mostly read at second hand (Harding 1970, Ogino 1973, Li 1992, Gladkikh 2015, and others). Nearly all is of liquid drops, whose works were divided by 0.78, the median ratio of the liquids' measured tensions to the calculated surface energies. On 46 pairs, changes were 0.73 J/m² off, against 0.84 for predicting none, but changes of substrate alone were no better than predicting none, and Fe, Co and Ni on silica came out about 1 J/m² too low. So the least change is supported only for a change of metal. A single contact angle, fitted to all pairs, does better, at 0.60. Pairs that reacted in the laboratory were left out, though some are allowed here, such as Ti on MgO. The angle was not scored, and the height and the barrier are unchecked. Three pairs that were found later, on Y₂O₃ and BaTiO₃, were missed by 0.4 to 0.6 J/m², and leave those figures nearly as they are. Only 16 of the listed crystals were compared, so the rest are unchecked, as are films of Sb, Bi and compounds.", "properties": {"work of adhesion": {"bar": "missed, with an error in a change of 0.73 J/m² where at most 0.45 was allowed, and 73% of signs right where 80% were needed", "least_change_taken_as_resolved": "0.8 J/m²"}}, "failed": {"a work of adhesion's change between two substrates": "an error in a change of 0.68 J/m², against a bar of 0.45 and 0.60 for predicting no change"}}, "work_of_adhesion_J_per_m2": 2.0, "work_to_part_J_per_m2": 2.0, "work_to_part_before_sides_relax_J_per_m2": 3.0, "work_to_part_by_PET_MAD_J_per_m2": 1.66, "contact_angle_degrees": 101, "metal_surface_energy_J_per_m2": 2.48, "ceramic_surface_energy_mean_of_both_faces_J_per_m2": 1.38, "first_layer_above_highest_ceramic_atom_angstrom": 1.48, "first_layer_to_nearest_ceramic_atom": {"Nb–O": {"least_angstrom": 2.06, "mean_angstrom": 2.27}, "Nb–Zr": {"least_angstrom": 2.85, "mean_angstrom": 3.12}}, "area_angstrom2": 88.7, "film_principal_strains": [0.0567, -0.0064], "angle_as_laid_between_film_shortest_in_plane_bond_and_face_shortest_repeat_degrees": 12.1, "k_mesh": [4, 2, 1], "electron_barrier_with_HSE06_edges_eV": 1.26, "ceramic_HSE06_gap_on_its_mesh_eV": 5.23, "barrier_range_over_the_middle_atoms_eV": 0.79, "barrier_definition": "The bulk's HSE06 conduction edge, lined up on the electrostatic potential at the slab's middle atoms, less the slab's r²SCAN+rVV10 Fermi level. The range is the span of those atoms' line-ups. That span is between single sites of a thin, relaxed slab, and isn't the mean's error. In 101 test designs the innermost atoms alone moved the mean by at most about 0.25 eV.", "bulk_HSE06_and_r2SCAN_edges_seconds_on_16_CPUs": 103, "structure_relaxed_by_PET_MAD": {"cell_angstrom": [[-3.5, 6.566, 0.0], [-10.009, -6.566, 0.0], [0.0, 0.0, 28.302]], "elements": ["O", "O", "O", "O", "O", "O", "Zr", "Zr", "O", "O", "Zr", "Zr", "Zr", "Zr", "O", "O", "Zr", "Zr", "O", "O", "O", "O", "O", "O", "O", "O", "O", "O", "O", "O", "Zr", "Zr", "O", "O", "Zr", "Zr", "Zr", "Zr", "O", "O", "Zr", "Zr", "O", "O", "O", "O", "O", "O", "O", "O", "O", "O", "O", "O", "Zr", "Zr", "O", "O", "Zr", "Zr", "Zr", "Zr", "O", "O", "Zr", "Zr", "O", "O", "O", "O", "O", "O", "Nb", "Nb", "Nb", "Nb", "Nb", "Nb", "Nb", "Nb", "Nb", "Nb", "Nb", "Nb", "Nb", "Nb", "Nb", "Nb", "Nb", "Nb", "Nb", "Nb", "Nb", "Nb", "Nb", "Nb", "Nb", "Nb", "Nb", "Nb", "Nb", "Nb", "Nb", "Nb", "Nb", "Nb", "Nb", "Nb", "Nb", "Nb", "Nb", "Nb", "Nb", "Nb", "Nb", "Nb"], "positions_angstrom": [[-5.027, 1.572, 5.5], [-8.282, -4.994, 5.5], [-2.052, 2.448, 5.938], [-8.807, 2.448, 5.938], [-3.531, 5.801, 6.017], [-6.785, -0.765, 6.017], [-10.053, -5.068, 6.373], [-6.798, 1.498, 6.373], [-9.896, -2.932, 6.358], [-6.641, 3.634, 6.358], [-11.909, -2.158, 6.643], [-5.154, -2.158, 6.643], [-8.573, -1.451, 6.913], [-5.319, 5.115, 6.913], [-10.539, -0.566, 6.698], [-3.784, -0.566, 6.698], [-3.656, 1.501, 6.938], [-10.41, 1.501, 6.938], [-3.859, 3.671, 7.44], [-7.114, -2.895, 7.44], [-1.655, 0.525, 7.634], [-8.41, 0.525, 7.634], [-5.624, 1.45, 7.989], [-8.879, -5.116, 7.989], [-11.662, -2.476, 8.623], [-4.908, -2.476, 8.623], [-8.859, -1.76, 9.0], [-5.605, 4.805, 9.0], [-3.384, 1.708, 9.226], [-10.139, 1.708, 9.226], [-3.63, 3.917, 9.546], [-6.884, -2.649, 9.546], [-3.412, 5.962, 9.634], [-6.666, -0.604, 9.634], [-1.88, 0.29, 9.808], [-8.634, 0.29, 9.808], [-5.365, 0.954, 9.969], [-8.62, -5.611, 9.969], [-10.587, -4.731, 10.216], [-7.34, 1.851, 10.212], [-10.359, -2.684, 10.212], [-7.13, 3.881, 10.256], [-10.586, -0.486, 10.55], [-3.864, -0.464, 10.575], [-5.104, 3.009, 10.832], [-8.385, -3.608, 10.783], [-2.319, 3.79, 11.147], [-5.577, -2.693, 11.17], [-8.372, -0.298, 11.841], [-1.732, -0.118, 11.862], [-5.588, 0.768, 12.199], [-12.349, 0.522, 12.215], [-10.093, -2.502, 12.359], [-6.863, 4.119, 12.447], [-10.305, -0.296, 12.703], [-3.712, -0.247, 12.693], [-3.379, 1.785, 13.167], [-10.124, 1.759, 12.62], [-5.359, 2.731, 13.086], [-8.641, -3.997, 12.973], [-1.993, 3.341, 13.112], [-5.354, -3.272, 13.172], [-3.934, 4.299, 13.493], [-7.392, -2.536, 13.672], [-7.095, -0.203, 13.444], [-0.392, -0.221, 13.373], [-10.558, -4.601, 13.883], [-7.272, 1.947, 13.978], [-11.556, -1.406, 14.236], [-5.253, -1.21, 13.769], [-9.082, -0.22, 14.398], [-2.424, -0.274, 14.38], [-6.01, 4.928, 15.903], [-5.796, 1.786, 15.905], [-5.298, -1.164, 15.882], [-8.429, 2.519, 16.096], [-8.129, -0.573, 16.215], [-7.58, -3.349, 15.771], [-10.954, 0.146, 15.78], [-10.568, -2.821, 15.84], [-10.055, -5.579, 15.955], [-13.355, -2.224, 15.719], [-3.14, 1.433, 15.567], [-1.354, -0.461, 18.105], [-4.473, 3.114, 18.119], [-4.057, 0.139, 18.104], [-7.243, 3.709, 18.216], [-6.81, 0.716, 18.254], [-6.53, -2.305, 18.225], [-9.681, 1.294, 18.197], [-9.393, -1.723, 18.187], [-8.956, -4.626, 18.137], [-12.111, -1.02, 18.114], [-11.781, -4.004, 18.048], [-6.055, 4.9, 20.472], [-5.692, 1.915, 20.472], [-5.329, -1.069, 20.472], [-8.466, 2.512, 20.472], [-8.104, -0.472, 20.472], [-7.741, -3.457, 20.472], [-10.878, 0.125, 20.472], [-10.515, -2.86, 20.472], [-10.152, -5.844, 20.472], [-13.29, -2.263, 20.472], [-2.918, 1.318, 20.472], [-1.349, -0.472, 22.802], [-4.486, 3.109, 22.802], [-4.123, 0.125, 22.802], [-7.26, 3.706, 22.802], [-6.898, 0.722, 22.802], [-6.535, -2.263, 22.802], [-9.672, 1.318, 22.802], [-9.309, -1.666, 22.802], [-8.947, -4.65, 22.802], [-12.084, -1.069, 22.802], [-11.721, -4.054, 22.802]]}, "structure_relaxed_by_DFT": {"cell_angstrom": [[-3.5, 6.566, 0.0], [-10.009, -6.566, 0.0], [0.0, 0.0, 28.302]], "elements": ["O", "O", "O", "O", "O", "O", "Zr", "Zr", "O", "O", "Zr", "Zr", "Zr", "Zr", "O", "O", "Zr", "Zr", "O", "O", "O", "O", "O", "O", "O", "O", "O", "O", "O", "O", "Zr", "Zr", "O", "O", "Zr", "Zr", "Zr", "Zr", "O", "O", "Zr", "Zr", "O", "O", "O", "O", "O", "O", "O", "O", "O", "O", "O", "O", "Zr", "Zr", "O", "O", "Zr", "Zr", "Zr", "Zr", "O", "O", "Zr", "Zr", "O", "O", "O", "O", "O", "O", "Nb", "Nb", "Nb", "Nb", "Nb", "Nb", "Nb", "Nb", "Nb", "Nb", "Nb", "Nb", "Nb", "Nb", "Nb", "Nb", "Nb", "Nb", "Nb", "Nb", "Nb", "Nb", "Nb", "Nb", "Nb", "Nb", "Nb", "Nb", "Nb", "Nb", "Nb", "Nb", "Nb", "Nb", "Nb", "Nb", "Nb", "Nb", "Nb", "Nb", "Nb", "Nb", "Nb", "Nb"], "positions_angstrom": [[-5.027, 1.572, 5.5], [-8.282, -4.994, 5.5], [-2.052, 2.448, 5.938], [-8.807, 2.448, 5.938], [-3.531, 5.801, 6.017], [-6.785, -0.765, 6.017], [-10.053, -5.068, 6.373], [-6.798, 1.498, 6.373], [-9.896, -2.932, 6.358], [-6.641, 3.634, 6.358], [-11.909, -2.158, 6.643], [-5.154, -2.158, 6.643], [-8.573, -1.451, 6.913], [-5.319, 5.115, 6.913], [-10.539, -0.566, 6.698], [-3.784, -0.566, 6.698], [-3.656, 1.501, 6.938], [-10.41, 1.501, 6.938], [-3.859, 3.671, 7.44], [-7.114, -2.895, 7.44], [-1.655, 0.525, 7.634], [-8.41, 0.525, 7.634], [-5.624, 1.45, 7.989], [-8.879, -5.116, 7.989], [-11.662, -2.476, 8.623], [-4.908, -2.476, 8.623], [-8.859, -1.76, 9.0], [-5.605, 4.805, 9.0], [-3.384, 1.708, 9.226], [-10.139, 1.708, 9.226], [-3.63, 3.917, 9.546], [-6.884, -2.649, 9.546], [-3.412, 5.962, 9.634], [-6.666, -0.604, 9.634], [-1.88, 0.29, 9.808], [-8.634, 0.29, 9.808], [-5.365, 0.954, 9.969], [-8.62, -5.611, 9.969], [-10.595, -4.725, 10.184], [-7.351, 1.852, 10.19], [-10.363, -2.68, 10.228], [-7.127, 3.88, 10.266], [-10.599, -0.489, 10.528], [-3.871, -0.47, 10.552], [-5.12, 3.008, 10.786], [-8.396, -3.599, 10.758], [-2.325, 3.806, 11.136], [-5.578, -2.687, 11.144], [-8.383, -0.319, 11.809], [-1.742, -0.1, 11.845], [-5.6, 0.766, 12.16], [-12.36, 0.539, 12.178], [-10.103, -2.516, 12.357], [-6.867, 4.088, 12.435], [-10.307, -0.277, 12.702], [-3.716, -0.228, 12.684], [-3.384, 1.806, 13.07], [-10.114, 1.745, 12.564], [-5.36, 2.716, 13.091], [-8.648, -3.998, 12.983], [-2.006, 3.337, 13.111], [-5.346, -3.294, 13.157], [-3.949, 4.305, 13.456], [-7.371, -2.548, 13.593], [-7.089, -0.226, 13.4], [-0.374, -0.23, 13.359], [-10.575, -4.59, 13.926], [-7.292, 1.892, 13.937], [-11.572, -1.441, 14.254], [-5.246, -1.228, 13.72], [-9.074, -0.258, 14.369], [-2.443, -0.29, 14.356], [-6.018, 4.892, 15.881], [-5.726, 1.819, 15.885], [-5.274, -1.217, 15.834], [-8.383, 2.501, 16.024], [-8.103, -0.615, 16.17], [-7.567, -3.381, 15.764], [-10.946, 0.106, 15.77], [-10.555, -2.863, 15.8], [-10.054, -5.623, 15.932], [-13.381, -2.214, 15.734], [-3.112, 1.396, 15.602], [-1.341, -0.48, 18.07], [-4.455, 3.102, 18.078], [-4.047, 0.129, 18.054], [-7.224, 3.694, 18.141], [-6.786, 0.703, 18.161], [-6.512, -2.326, 18.144], [-9.666, 1.273, 18.113], [-9.36, -1.749, 18.135], [-8.93, -4.673, 18.067], [-12.113, -1.062, 18.054], [-11.758, -4.044, 17.993], [-6.037, 4.876, 20.363], [-5.674, 1.891, 20.363], [-5.312, -1.093, 20.363], [-8.449, 2.488, 20.363], [-8.086, -0.496, 20.363], [-7.723, -3.48, 20.363], [-10.86, 0.101, 20.363], [-10.498, -2.884, 20.363], [-10.135, -5.868, 20.363], [-13.272, -2.287, 20.363], [-2.9, 1.294, 20.363], [-1.332, -0.496, 22.694], [-4.469, 3.085, 22.694], [-4.106, 0.101, 22.694], [-7.243, 3.682, 22.694], [-6.88, 0.698, 22.694], [-6.518, -2.287, 22.694], [-9.655, 1.294, 22.694], [-9.292, -1.69, 22.694], [-8.929, -4.674, 22.694], [-12.066, -1.093, 22.694], [-11.704, -4.077, 22.694]]}, "run_times": ["search of a film's placings with PET-MAD (116 atoms): 125 s on 16 vCPUs (AMD EPYC).", "r²SCAN+rVV10 relaxation of a slab, 5 runs (44 to 116 atoms): 45 to 970 s each on 16 vCPUs (AMD EPYC, Intel Xeon).", "r²SCAN+rVV10 levels of a slab (116 atoms): 56 s on 16 vCPUs (AMD EPYC)."]}